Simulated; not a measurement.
{"formula": "Fr3RhF6", "space_group": "Fm-3m", "property": "spin–orbit splittings at the band edges", "method": {"name": "r²SCAN with spin–orbit coupling", "program": "dft", "known_error": "In our tests on 11 semiconductors with no atom heavier than tellurium, r²SCAN's split-off energies were typically 5% under the measured ones (in Carrier and Wei, arXiv:cond-mat/0403409), while its gaps are usually too narrow, and its spin splittings have had only one test against measurement (Sakano et al., arXiv:1205.3005)."}, "notes": ["The bands, and so the gap, were made self-consistent with spin–orbit coupling, with no atom moved.", "The crystal has an inversion, which with time reversal keeps every level twofold, so no band's spins are split.", "The remaining notes are on the crystal's structure and ground state.", "Nearly all the compounds of Fr from which the hull is built are copies of like elements' compounds, so a missing competing phase is likelier than usual.", "In our tests on compounds of Rh, Ir, Pd, Pt or Au with oxygen or a halogen, the gap in r²SCAN was typically 30 to 50% narrower than HSE06's, which may itself be too wide.", "With spin–orbit coupling a gap in r²SCAN is usually too narrow, so it needn't be nearer the real one than the gap without."], "structure": {"cell": {"a": 9.657}, "sites": [["Fr", "4a", 0, 0, 0], ["Fr", "8c", 0.25, 0.25, 0.25], ["Rh", "4b", 0.5, 0.5, 0.5], ["F", "24e", 0.2943, 0, 0]], "relaxed_in": "r²SCAN", "starting_structure": "a guess, made by putting other elements into another crystal's structure, with its cell estimated from like compounds, by learned potentials and a fit to DFT's volumes"}, "values": {"r²SCAN_gap_without_the_coupling_eV": 2.82, "r²SCAN_gap_with_the_coupling_eV": 2.7, "valence_top_at": "L", "conduction_bottom_at": "X", "valence_split_off_energy_eV": 0.24, "valence_spin_splitting_meV": 0, "valence_spin_splitting_coefficient_α_eV_Å": 0, "conduction_spin_splitting_meV": 0, "conduction_spin_splitting_coefficient_α_eV_Å": 0}, "ground_state": {"method": "r²SCAN", "program": "dft", "energy_above_hull_meV_per_atom": 0, "magnetic_order": "none"}, "notes_on_the_results": {"notes": ["Without the coupling, the valence edge at X has three levels within 115 meV. With it, the second pair of levels there lies 212 meV lower than the first, and the third 297 meV lower. That fits one threefold level which the crystal field has split, with a split-off energy of 239 meV, though the levels' orbitals weren't examined. The coupling has the reverse of its sign in p orbitals, so papers often give this energy a minus sign.", "Without the coupling, the conduction edge isn't a threefold level that lies clear of the other bands, so it gets no split-off energy."]}, "run_times": {"this_property": ["r²SCAN+SOC single point with band energies (10 atoms, 4×4×4 k-mesh, with a search for the band edges over many further k-points): 60 s on 16 vCPUs (Intel Xeon)."]}}